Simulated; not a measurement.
{"formula": "ZnAs", "space_group": "Pbca", "property": "relaxed structure and ground state", "method": {"name": "PBE+D3", "program": "dft", "in_general": "The crystal is relaxed with density functional theory in a plane-wave PAW code, using PBE+D3, with spin. That is PBE, a GGA functional, with the D3(BJ) correction for dispersion forces. DFT starts from a learned potential's guess (PET-MAD or PET-OMat) where that lies near the starting structure, and from the starting structure too where the guess goes far. A few collinear magnetic orders are tried wherever a moment survives, and the relaxation keeps the starting symmetry unless such an order lowers it. All this is at 0 K, for perfectly ordered crystals, without zero-point energy, spin–orbit coupling or a Hubbard U."}, "structure": {"cell": {"a": 5.648, "b": 7.221, "c": 7.509}, "sites": [["Zn", "8c", 0.0421, 0.1176, 0.1339], ["As", "8c", 0.1382, 0.5748, 0.8976]], "relaxed_in": "PBE+D3", "starting_structure": "a measured one from the Crystallography Open Database", "before_relaxation": {"space_group": "Pbca", "cell": {"a": 5.673, "b": 7.275, "c": 7.557}, "sites": [["Zn", "8c", 0.0414, 0.1202, 0.1355], ["As", "8c", 0.1382, 0.5727, 0.8992]]}}, "values": {"volume_Å3_per_atom": 19.14, "density_g_per_cm3": 6.09, "formation_energy_eV_per_atom": -0.098, "band_gap_eV": 0.26, "least_direct_gap_eV": 0.7, "magnetic_order": "none"}, "measured": ["Measured at 300 K: a = 5.673 Å, b = 7.275 Å and c = 7.557 Å (Fischer et al., Inorganic Chemistry, 2014; COD 4340532). The relaxed volume is 1.8% smaller. In the measured cell, the relaxed fractional coordinates put every atom within 0.03 Å of its measured place."], "notes_on_the_results": {"notes": ["Relaxed ZnAs: space group Pbca, 16 atoms in the primitive cell, 19.14 Å³ per atom, 6.09 g/cm³", "Neighbours: Zn has 4 As at 2.45 to 2.68 Å and 1 Zn at 2.68 Å [ZnAs₄, with angles of 88 to 132°]. As has 1 As at 2.44 Å and 4 Zn at 2.45 to 2.68 Å.", "Formation energy: −0.098 eV per atom, from hcp Zn (space group P6_3/mmc) and grey As (space group R-3m).", "Magnetism: no moments survive from a start with parallel spins.", "Band gap (PBE+D3): 0.26 eV, indirect, from a point near k = (0.45, 0, 0) to a point near k = (0.27, 0.23, 0.13). The least direct gap is 0.70 eV, at a point near k = (0.48, 0, 0). Here k is in the reciprocal axes of the conventional cell."]}, "run_times": {"this_calculation": ["PBE+D3 single point, 3 runs (16 atoms): from 11 s (36 k-points, spin-polarised) to 18 s (128 k-points) on 4 vCPUs (AMD EPYC), summing to 40 s.", "PBE+D3 relaxation (16 atoms, 72 k-points, 6 steps): 17 s on 4 vCPUs (AMD EPYC).", "PBE+D3 single point with band energies (16 atoms, 72 k-points, bands at 104 k-points): 13 s on 16 vCPUs (AMD EPYC).", "PBE+D3 single point with band energies, 2 runs (16 atoms, 72 k-points): 12 s (bands at 35 k-points) and 12 s (bands at 29 k-points) on 4 vCPUs (AMD EPYC).", "s-dftd3, D3 dispersion energies at several volumes (16 atoms): 1 s on 4 vCPUs (AMD EPYC).", "Together these used 8.9 vCPU-minutes."]}}